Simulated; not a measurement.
{"formula": "CrNiRh6", "space_group": "P4/mmm", "property": "magnetic ordering temperature, exchange couplings and magnons", "method": {"name": "r²SCAN linear response, with a classical Monte Carlo", "program": "The DFT code and UppASD 6.0.2"}, "notes": ["The spins are turned slightly, with all the electrons free to relax, and the energy is mapped on E = −Σ J e·e over pairs of unit vectors, so a positive J favours parallel spins.", "The Curie–Weiss temperature is much rougher than an ordering temperature, and can have the wrong sign where couplings compete.", "A coupling's neighbours are the number of such pairs that an atom of its first site has, on average.", "An element's sites are numbered as they come in the structure.", "The remaining notes are on the crystal's structure and ground state.", "r²SCAN puts the magnetic metals Cr, Fe and Co too low in energy beside many of their compounds, so one that has been made can seem unstable, most of all where that element is among its competing phases.", "r²SCAN can give a metal moments that are too large, or that the real one lacks, and can choose the wrong order."], "caution": "Some of these results are doubtful; see the notes after them.", "values": {"curie_temperature_K": 767, "mean_field_temperature_K": 903, "curie_weiss_temperature_K": 903, "model_keeps_the_order": true, "magnon_bandwidth_meV": 283, "mean_spins_by_hirshfeld_partitioning_μB": {"Cr": 2.63}, "chief_couplings": [{"pair": "Cr–Cr", "distance_Å": 3.76, "neighbours": 4, "J_meV": 2.7}, {"pair": "Cr–Cr", "distance_Å": 5.32, "neighbours": 4, "J_meV": 34.2}, {"pair": "Cr–Cr", "distance_Å": 7.53, "neighbours": 2, "J_meV": 2.4}, {"pair": "Cr–Cr", "distance_Å": 7.53, "neighbours": 4, "J_meV": 0.8}, {"pair": "Cr–Cr", "distance_Å": 8.41, "neighbours": 8, "J_meV": 1.9}, {"pair": "Cr–Cr", "distance_Å": 8.41, "neighbours": 8, "J_meV": 1.4}, {"pair": "Cr–Cr", "distance_Å": 9.22, "neighbours": 8, "J_meV": 2.6}, {"pair": "Cr–Cr", "distance_Å": 10.64, "neighbours": 4, "J_meV": 2.1}, {"pair": "Cr–Cr", "distance_Å": 10.64, "neighbours": 8, "J_meV": 1.0}]}, "structure": {"cell": {"a": 3.762, "c": 7.529}, "sites": [["Cr", "1a", 0, 0, 0], ["Ni", "1b", 0, 0, 0.5], ["Rh", "1c", 0.5, 0.5, 0], ["Rh", "1d", 0.5, 0.5, 0.5], ["Rh", "4i", 0, 0.5, 0.2511]], "relaxed_in": "r²SCAN", "starting_structure": "a calculated one from the Alexandria database"}, "ground_state": {"method": "r²SCAN", "program": "dft", "energy_above_hull_meV_per_atom": 9, "magnetic_order": "ferrimagnetic"}, "notes_on_the_results": {"notes": ["In this calculation it is a metal. The moments on Ni (0.89 μB), Rh1 (0.22 μB), Rh2 (0.43 μB) and Rh3 (0.35 μB) count as induced, and not as spins. Induced moments are by Hirshfeld's partitioning. The spins of Cr are given the atoms' own moments, by Hirshfeld's partitioning, since the DFT code's figure for the moment that turns with each is much smaller, or of the other sign. The magnons depend on that choice, and are rough.", "All of one atom's couplings add up to: Cr +234 meV. The model fades them out between 12 and 24 Å, and each sum is of the faded ones, though the chief couplings are given whole.", "In the model this order is stable against every small turn, so no spiral, canting or other order lies lower.", "The magnons are from linear spin-wave theory without anisotropy, and the stiffness D of ħω = Dq² is 12400 meV Å², the geometric mean of three principal values that run from 9900 to 14000. That is an exchange stiffness A of 15 pJ/m. The stiffness is for the crystal's own net moment, which is 0.12 times the sum of the model's spins. With the two so far apart, neither stiffness is given as a value. The higher magnons would be broadened by the electrons' spin flips.", "The response is on a k-mesh of 1,183 points, with a smearing of 0.1 eV.", "A metal's distant couplings converge slowly. In our test on 142 metals of up to 16 atoms, by the force theorem, a k-mesh 1.5 times as fine, with the couplings faded out by 36 Å, changed the mean-field temperature by a median 1%. It changed those stiffnesses and magnon speeds that we would give as values by a median 3%, and one in ten by over 14%, and it reversed the order's stability against small turns in 9 of the metals."]}, "run_times": {"this_property": ["r²SCAN single point (8 atoms, 128 k-points, spin-polarised, light settings): 8 s on 4 vCPUs (AMD EPYC).", "r²SCAN single point with exchange couplings (8 atoms, 1,183 k-points, spin-polarised): 7.7 min on 8 vCPUs (Intel Xeon).", "UppASD, classical Heisenberg Monte Carlo temperature scan with the model's ground state and spin waves (1 spin and 259 couplings per cell, supercells of some thousands of spins): 4.4 min on 2 vCPUs (AMD EPYC).", "Together these used 71 vCPU-minutes."]}}